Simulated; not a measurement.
{"formula": "Ca3Mg2In", "space_group": "Cmmm", "property": "relaxed structure and formation energy", "method": {"name": "r²SCAN", "program": "dft", "known_error": "On alloys and other crystals with few anions or none in our tests, it missed measured formation enthalpies by 0.05 eV per atom and volumes by 1.5% on average. Its competing phases and elements may have used any of our builds. Put on one zero, their energies agreed within 0.13 meV per atom in nine of ten, but about one magnetic run in fifty ended in another state."}, "notes": ["A learned potential took the relaxation's first steps, and DFT finished it. No distortion of lower symmetry was looked for, except any that an order of spins or orbitals brings, so the crystal may be unstable against one.", "The hull is built from a list of measured and predicted phases of these elements, in the same method. Most of those were relaxed by a learned potential and then loosely by DFT, which in a few left the potential's cell as it was.", "The states at the Fermi level are averaged over about 0.1 eV.", "A label such as Ca1 counts that element's sites, in the structure's order.", "The formation energy is relative to fcc Ca, hcp Mg and tetragonal In.", "Our list of phases has no other structure of this formula, so none was compared."], "structure": {"cell": {"a": 5.484, "b": 16.548, "c": 3.967}, "sites": [["Ca", "2a", 0, 0, 0], ["Ca", "4i", 0, 0.3396, 0], ["Mg", "4j", 0, 0.1718, 0.5], ["In", "2c", 0.5, 0, 0.5]], "relaxed_in": "r²SCAN", "before_relaxation": {"source": "a calculated one from the Alexandria database", "space_group": "Cmmm", "cell": {"a": 5.436, "b": 16.277, "c": 4.067}, "sites": [["Ca", "2a", 0, 0, 0], ["Ca", "4i", 0, 0.3381, 0], ["Mg", "4j", 0, 0.1692, 0.5], ["In", "2c", 0.5, 0, 0.5]]}}, "values": {"formation_energy_eV_per_atom": -0.265, "energy_above_hull_meV_per_atom": 37, "cohesive_energy_eV_per_atom": 2.28, "band_gap_eV": 0.0, "states_at_fermi_level_per_eV_per_atom": 0.6, "unenhanced_sommerfeld_coefficient_mJ_per_K2_per_mol_of_atoms": 1.41, "density_g_per_cm3": 2.62, "volume_Å3_per_atom": 30.0, "magnetic_order": "none", "dimensions_of_bonding": 3, "is_polar": false, "nearest_neighbours_Å": {"Ca–In": 3.31, "Ca–Mg": 3.39}, "neighbours": {"Ca1": "4 In at 3.38 Å, 4 Mg at 3.47 Å and 6 Ca (4 at 3.82 and 2 at 3.97 Å)", "Ca2": "2 In at 3.31 Å, 6 Mg (4 at 3.39 and 2 at 3.41 Å) and 6 Ca (2 at 3.82, 2 at 3.97 and 2 at 4.04 Å)", "Mg": "8 Ca (4 at 3.39, 2 at 3.41 and 2 at 3.47 Å)", "In": "8 Ca (4 at 3.31 and 4 at 3.38 Å) [cube]"}, "shortest_distances_of_other_pairs_Å": {"Mg–Mg": 3.77, "Mg–In": 3.95, "In–In": 3.97}, "lowest_mixture_of_other_formulas": [{"formula": "Ca8In3", "space_group": "P-1", "share_of_atoms": 0.423, "formation_energy_eV_per_atom": -0.423, "structure_is_from": "the Materials Project"}, {"formula": "Ca2Mg3In", "space_group": "P6_3/mmc", "share_of_atoms": 0.308, "formation_energy_eV_per_atom": -0.287, "structure_is_from": "our own calculations"}, {"formula": "CaMg2", "space_group": "P6_3/mmc", "share_of_atoms": 0.269, "formation_energy_eV_per_atom": -0.131, "structure_is_from": "the Materials Project"}], "energy_above_that_mixture_meV_per_atom": 37}, "notes_on_the_results": {"notes": ["The relaxed crystal is itself among the listed phases, one from Alexandria.", "No lower state came from starting with parallel or opposed spins. The first, coarse run had moments, which died in the relaxation."]}, "run_times": {"relaxation_and_ground_state": ["The learned potential PET-MAD, first guess at the structure, which DFT may not use (6 atoms): 14 s on 4 vCPUs (AMD EPYC).", "r²SCAN single point, 8 runs (6 atoms): from 7 s (224 k-points, light settings) to 18 s (224 k-points, spin-polarised, light settings) on 4 vCPUs (AMD EPYC), summing to 97 s.", "r²SCAN single point, 4 runs (12 atoms, spin-polarised, light settings): from 7 s (120 k-points) to 12 s (144 k-points) on 16 vCPUs (AMD EPYC), summing to 38 s.", "r²SCAN relaxation, 3 runs (6 atoms): from 13 s to 14 s (both of those: 240 k-points, spin-polarised, 7 steps) on 16 vCPUs (AMD EPYC), summing to 40 s.", "r²SCAN single point with band energies (6 atoms, 240 k-points, bands at 220 k-points): 7 s on 16 vCPUs (AMD EPYC).", "Together these used 30 vCPU-minutes."]}}